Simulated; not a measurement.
{"material": "amorphous In₅₄Sn₄₆ oxide", "family": "amorphous oxide semiconductors", "design": {"base": "Sn", "second": "In", "second_percent": 54, "third": null, "third_percent": 0, "fourth": null, "fourth_percent": 0}, "nominal_atomic_percent": {"In": 19.78, "O": 63.37, "Sn": 16.85}, "method": "The learned potential PET-MAD-S 1.6 cooled 6 melts of about 101 atoms (starting temperature 3500 to 4000 K) at 77 to 250 K/ps, with its pressure corrected to DFT's, to 45% of their starting temperature, and then to 300 K in a few ps. r²SCAN+rVV10 then relaxed each glass's atoms and volume at 0 K. Springs kept the hot anions from pairing. So fast a quench leaves more disorder than a real glass has, and the composition may really crystallise or unmix. VASP then calculated the cells in r²SCAN+rVV10 at one k-point, without spin. A cell counts as relaxed if no force is over 0.15 eV/Å. A learned potential proposes how the ions follow a strain or a field, and directions in which it slides are pinned. That can leave one cell's modulus a fifth too high. The moduli are Voigt's averages, an upper bound. Neighbours are counted within 1.32 times the cation's usual distance to its three nearest anions, and their means are over the cations. The mean bond length averages each kind of bond's median. The formation energy is from the elements' crystals and molecules, whose runs had their own cutoff and k-meshes, with no correction. The electrons' responses are plain r²SCAN's. ε∞ is from our DFT code, by perturbation theory on a 3×3×3 mesh, with the cells as VASP had relaxed them. The ions' part of κ is VASP's, with Born charges from a finite field at one k-point. The spectrum is VASP's, of independent electrons on a 3×3×3 mesh, with the empty bands raised by HSE06's shift. Tauc's line is fitted where α is 30,000 to 200,000 per cm, and no gap is given where it ends well below the cells' lowest transitions. The index is at 633 nm, from our DFT code's ε∞, with that spectrum's dispersion.", "check_against_measurements": {"summary": "Against measurements on dense films and bulk glasses of oxides and oxynitrides, this method's mean error, and its root-mean-square error in a change, were: density 1% low and 5% (45 cases); Young's modulus 18% low and 21% (29 cases); index 1% high and 3% (34 cases); dielectric constant κ 3% low and 37% (76 cases); Tauc gap 13% low and 23% (31 cases, and 1 with no value). Over amorphous materials of all sorts, they were 1% high and 2% for 50 bond lengths, and 1% high and 13% for 53 coordination numbers. No formation energy or thermal conductivity was compared. Those cases had ε∞ from VASP's finite field at one k-point, so the index and κ with our DFT code's ε∞ haven't been compared with measurements.", "properties": {"density": {"bar": "met", "least_change_taken_as_resolved": "12%"}, "Young's modulus": {"bar": "missed, with an error in a change of 21% (23% among films), against a bar of 11% and 64% for predicting no change", "least_change_taken_as_resolved": "26%"}, "refractive index": {"bar": "missed, with an error in a change of 4.1% among films, against a bar of 3.5% and 19% for predicting no change", "least_change_taken_as_resolved": "7%"}, "dielectric constant κ": {"bar": "missed, with an error in a change of 37% (45% among films), against a bar of 15% and 90% for predicting no change", "least_change_taken_as_resolved": "57%"}, "mean bond length": {"bar": "missed, with an error in a change of 2.7% among films, against a bar of 2% and 22% for predicting no change", "least_change_taken_as_resolved": "4%"}, "mean coordination number": {"bar": "missed, with an error in a change of 13% (15% among films), against a bar of 10% and 69% for predicting no change", "least_change_taken_as_resolved": "17%"}}}, "density_g_per_cm3": {"mean": 6.731, "standard_error": 0.041, "cells": 6}, "youngs_modulus_gpa": {"mean": 115.097, "standard_error": 4.259, "cells": 6}, "refractive_index": {"mean": 2.169, "standard_error": 0.013, "cells": 4}, "static_dielectric_constant": {"mean": 16.664, "standard_error": 0.484, "cells": 4}, "mean_coordination": {"mean": 5.793, "standard_error": 0.031, "cells": 6}, "mean_bond_length_angstrom": {"mean": 2.119, "standard_error": 0.002, "cells": 6}, "formation_energy_ev_per_atom": {"mean": -1.772, "standard_error": 0.005, "cells": 6}, "reuss_lower_bound_on_youngs_modulus_gpa": 103.321, "neighbours": {"In": {"O": {"number": 5.8, "median_distance_angstrom": 2.165}}, "O": {"In": {"number": 1.812, "median_distance_angstrom": 2.165}, "Sn": {"number": 1.536, "median_distance_angstrom": 2.063}}, "Sn": {"O": {"number": 5.784, "median_distance_angstrom": 2.063}}}, "notes_on_the_results": {"remarks": ["1 of the 6 melts showed Bragg peaks at first, and ended amorphous only when cooled again, faster.", "HSE06's highest filled and lowest empty levels at Γ, which may be a defect's, lie 2.05, 2.10, 2.10, 2.38 eV apart in the cells. It puts the six levels on each side of the gap 1.09 eV further apart, on average, than r²SCAN does.", "No Tauc gap is given, since the fitted line ends below the cells' lowest transitions.", "The cells' own indices are 2.191, 2.171, 2.184, 2.131, and those cells' mean density is 6.746 g/cm³."]}, "run_times": ["melt and quench on the learned potential PET-MAD-S 1.6, 6 runs (101 atoms): 7,774 to 11,897 s each on 4 vCPUs (Intel Xeon).", "r²SCAN response to a field in our DFT code, 4 runs (101 atoms): 29 to 35 s each on one H100."]}